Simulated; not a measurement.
{"formula": "Na2NpI6", "space_group": "R-3", "property": "Bader charges", "method": {"name": "r²SCAN+rVV10, with Bader's analysis of the density", "program": "our DFT code", "known_error": "In our tests on over 100 crystals, our DFT code's and VASP's mean charges of an element differed by 0.01 e in the median, and by about 0.3 e at most, in perchlorates, where our DFT code's match a calculation with all the electrons."}, "notes": ["A Bader charge is not an oxidation state: in a salt it's usually smaller, and in an alloy it also counts how the atoms share the space.", "Our own script averages the atoms' charges, and gives any maximum of the density on a bond between two like atoms of a non-metal or metalloid to those atoms.", "The values leave out spin–orbit coupling.", "The remaining notes are on the crystal's structure and ground state.", "A partly filled 5f shell has several states in r²SCAN, and a calculation can end in one that is up to 0.1 eV per atom above the lowest, with another gap and another ranking of the magnetic orders.", "The ground state's moments on neptunium are the spins alone, without the orbital moments that spin–orbit coupling brings. The real moments on neptunium, and their order, may be quite different, or they may vanish.", "r²SCAN puts the filled 5f levels of neptunium too high and the empty ones too low, so the real gap may be much wider than r²SCAN's, as it was by 1.5 to 2 eV in our tests of three dioxides.", "With spin–orbit coupling a gap in r²SCAN+rVV10 is usually too narrow, so it needn't be nearer the real one than the gap without.", "r²SCAN+rVV10 can choose the wrong magnetic order, or give one to a crystal that really has none."], "caution": "The crystal's structure or ground state is in some doubt; see the notes after the results.", "structure": {"cell": {"a": 7.695, "c": 20.71}, "sites": [["Na", "6c", 0, 0, 0.3305], ["Np", "3a", 0, 0, 0], ["I", "18f", -0.0064, 0.3128, 0.9146]], "relaxed_in": "r²SCAN+rVV10", "starting_structure": "a calculated one, made by putting other elements into a structure from the Materials Project or the Crystallography Open Database and relaxing it with the learned potential PET-OMat"}, "values": {"mean_charges_e": {"Na": 0.86, "Np": 1.91, "I": -0.61}, "mean_basin_volumes_Å3": {"Na": 10.0, "Np": 21.2, "I": 51.8}}, "ground_state": {"method": "r²SCAN+rVV10", "program": "our DFT code", "energy_above_hull_meV_per_atom": 0, "magnetic_order": "antiferromagnetic"}, "notes_on_the_results": {"notes": ["The remaining notes are on the crystal's structure and ground state.", "The spins lie 7.7 Å or more apart and hardly couple, so they would be paramagnetic at all but the lowest temperatures.", "The ground state's band edges weren't searched for again with spin–orbit coupling, so its gap with that may be too wide."]}, "run_times": {"this_property": ["Our DFT code, r²SCAN+rVV10 single point with Bader charges (18 atoms, 64 k-points, spin-polarised): 2.1 min on 16 vCPUs (Intel Xeon)."]}}